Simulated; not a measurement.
{"formula": "Sr2CoSbO6", "space_group": "C2/m", "property": "effective masses", "method": {"name": "r²SCAN+U without spin–orbit coupling or phonons, as the bare bands' conductivity masses, averaged over each edge's carriers at 300 K", "program": "The DFT code and BoltzTraP2 26.3.1"}, "notes": ["A carrier's mass is the harmonic mean over directions.", "The distance to the next band is the least at one k-point, among the states within 0.1 eV of the edge.", "The moments are held in their order, which a real crystal may have lost at 300 K. Another order, even of nearly the same energy, can halve or double a heavy mass.", "These masses can depend strongly on the U, and with the same U two codes differed by a quarter in one of our tests. Real carriers in such a crystal may hop as small polarons, which are left out.", "The remaining notes are on the crystal's structure and ground state.", "In our tests on oxides, the gap in r²SCAN with a U missed measured ones by 0.5 eV on average, and was about as often too wide as too narrow.", "r²SCAN+U can choose the wrong magnetic order, or give one to a crystal that really has none."], "caution": "Some of these results are doubtful; see the notes after them.", "values": {"electron_mass_mₑ": 11, "electron_masses_by_direction_mₑ": {"at 2° from the normal to the bc plane": 5.0, "along b": 21, "at 2° from c": 28}, "electron_density_of_states_mass_mₑ": 11, "effective_density_of_conduction_states_at_300_K_per_cm3": 8.8e+20, "distance_to_the_next_conduction_band_of_its_spin_eV": 0.0, "hole_mass_mₑ": 1.1, "hole_masses_by_direction_mₑ": {"along b": 0.55, "at 2° from c": 1.2, "at 2° from the normal to the bc plane": 21}, "hole_density_of_states_mass_mₑ": 2.3, "effective_density_of_valence_states_at_300_K_per_cm3": 8.6e+19, "distance_to_the_next_valence_band_of_its_spin_eV": 0.02}, "structure": {"cell": {"a": 9.544, "b": 5.648, "c": 5.687, "beta": 126.13}, "sites": [["Sr", "4i", 0.2497, 0, 0.7481], ["Co", "2a", 0, 0, 0], ["Sb", "2d", 0, 0.5, 0.5], ["O", "4i", 0.2435, 0, 0.1934], ["O", "8j", 0.0271, 0.2548, 0.2837]], "relaxed_in": "r²SCAN+U (U = 2.3 eV on Co)", "starting_structure": "a calculated one from the Materials Project"}, "ground_state": {"method": "r²SCAN+U", "program": "dft", "energy_above_hull_meV_per_atom": 5, "magnetic_order": "antiferromagnetic", "kind_of_order_is_decided_in_this_method": false}, "notes_on_the_results": {"notes": ["The gap of these bands, 1.58 eV, is well under HSE06's, 2.80, but HSE06 can overstate the gaps of such compounds, so either may be the nearer.", "The magnetic cell is twice as large as the crystal's primitive cell. That folds the bands, so the next band can be the same one, brought from another wavevector."], "on_the_method": {"known_error": "We have no test on magnets or on bands as narrow as its electrons', whose masses depend strongly on the functional and the U, and whose real carriers often hop as small polarons."}}, "run_times": {"this_property": ["r²SCAN+U single point with band energies, 6 runs (20 atoms, 150 k-points, spin-polarised): from 29 s (bands at 63 k-points) to 63 s (bands at 320 k-points) on 16 vCPUs (AMD EPYC), summing to 4.7 min.", "BoltzTraP2, band interpolation and Boltzmann transport (20 atoms, 16 bands, 731 irreducible k-points): 41 s on 4 vCPUs (AMD EPYC).", "Together these used 78 vCPU-minutes."]}}